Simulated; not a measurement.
{"formula": "BaYInO4", "space_group": "P2_1/c", "property": "large polarons", "method": {"name": "r²SCAN, by Fröhlich's model and Feynman's solution of it, from the band masses, the Born charges and the vibrations at Γ", "program": "dft", "known_error": "In our tests on six simple semiconductors and halides, the electrons' coupling lay within 20% of the value that follows from measurements in five (listed by Devreese, arXiv:cond-mat/0004497) and was half of it in CuCl (whose measured phonon we took from memory), and holes, edges of d or f bands and compounds of Pb, Bi or Po weren't tested."}, "notes": ["Spin–orbit coupling is left out. Where an edge is made of the levels of In, other than s levels, it can change that carrier's mass severalfold, and the other values change with the mass.", "Masses are in electron masses, at the polar phonons' energy from each band edge, and α is the Fröhlich coupling. The model leaves out short-range forces, which can trap a carrier whatever its α.", "The remaining notes are on the crystal's structure and ground state.", "The gap in r²SCAN is typically 20 to 30% too narrow, by our tests."], "caution": "Some of these results are doubtful; see the notes after them.", "values": {"electron_frohlich_coupling": 1.81, "electron_polaron_binding_meV": 107, "electron_polaron_mass_m_e": 0.53, "hole_frohlich_coupling": 4.34, "hole_polaron_binding_meV": 264, "hole_polaron_mass_m_e": null, "mean_longitudinal_polar_phonon_meV": 57}, "structure": {"cell": {"a": 8.974, "b": 5.966, "c": 8.287, "beta": 104.37}, "sites": [["Ba", "4e", 0.1497, 0.2481, 0.0376], ["Y", "4e", 0.4596, 0.744, 0.5991], ["In", "4e", 0.1747, 0.7389, 0.2951], ["O", "4e", 0.0168, 0.0113, 0.2316], ["O", "4e", 0.1991, 0.6876, 0.0521], ["O", "4e", 0.3438, 0.0274, 0.8952], ["O", "4e", 0.4109, 0.567, 0.8298]], "relaxed_in": "r²SCAN", "starting_structure": "a guess, made by putting other elements into another crystal's structure, and relaxing or resizing it with learned potentials"}, "ground_state": {"method": "r²SCAN", "program": "dft", "energy_above_hull_meV_per_atom": 0, "magnetic_order": "none"}, "notes_on_the_results": {"notes": ["ε∞ is 4.07 and ε₀ is 17.2, and 1/ε∞ − 1/ε₀, as a mean over directions, is 0.188. The longitudinal polar modes that screen most lie between 39 and 79 meV.", "Electrons, at Γ: the conductivity mass is 0.38, and α uses ⟨√m⟩² = 0.38. Summed over the polar modes, α is 1.81, and with a mean phonon of 57 meV the length √(ħ/2mω) is 13.2 Å. The polaron is bound by 107 meV, and its mass is 0.53.", "Holes, at Γ: the conductivity mass is 1.3, and α uses ⟨√m⟩² = 2.1. Summed over the polar modes, α is 4.34, and with a mean phonon of 57 meV the length √(ħ/2mω) is 5.6 Å. The polaron is bound by 264 meV, and its mass is 13. With the band's anisotropy, the coupling is taken to add to the polaron's mass as α = 6.52 would in a round band. By direction and band, the masses run from about 0.53 to 15 or more, so one mass stands for them only roughly. The polaron's mass counts as no value, since at so strong a coupling it rises steeply with any error in α, and the carrier may trap itself."]}, "run_times": {"this_property": ["r²SCAN DFPT Γ-point phonons, permittivity and Born charges with their ground state (28 atoms, 24 k-points, further k-points of its own for the field's response): 76 s on 16 vCPUs (AMD EPYC).", "r²SCAN single point with band energies, 3 runs (28 atoms, 24 k-points): from 6 s (bands at 10 k-points) to 18 s (bands at 105 k-points) on 16 vCPUs (AMD EPYC), summing to 35 s.", "Together these used 30 vCPU-minutes."]}}